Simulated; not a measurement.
{"formula": "Zr2Co12P7", "space_group": "P-6", "property": "plasma frequency and Fermi velocity", "method": {"name": "r²SCAN", "program": "The DFT code and BoltzTraP2 26.3.1", "known_error": "In our tests on 28 metals, its plasma frequencies missed the measured ones by 13% in the median and were mostly too high, most of all in the magnets Fe and FeSn, at 1.7 and 2.6 times the measured."}, "notes": ["BoltzTraP2 interpolated the bands from 280 irreducible k-points. The sums over the Fermi surface are at 300 K, without spin–orbit coupling. The plasma frequency is Drude's, unscreened. All electrons are taken to have one mean free path λ, which isn't calculated. Correlations that make electrons heavier are left out.", "These are the figures of the magnetic order that is given, and can change much with that order.", "The remaining notes are on the crystal's structure and ground state.", "r²SCAN can give a metal moments that are too large, or that the real one lacks, and can choose the wrong order."], "structure": {"cell": {"a": 8.836, "c": 3.546}, "sites": [["Zr", "1a", 0, 0, 0], ["Zr", "1d", "1/3", "2/3", 0.5], ["Co", "3j", 0.1027, 0.3958, 0], ["Co", "3j", 0.3921, 0.2136, 0], ["Co", "3k", 0.0507, 0.7698, 0.5], ["Co", "3k", 0.5348, 0.1003, 0.5], ["P", "1e", "2/3", "1/3", 0], ["P", "3j", 0.0775, 0.6281, 0], ["P", "3k", 0.2588, 0.0419, 0.5]], "relaxed_in": "r²SCAN", "starting_structure": "a calculated one from the Materials Project"}, "values": {"plasma_frequency_eV": 0.88, "rms_fermi_velocity_1e5_m_per_s": 0.96, "resistivity_times_mean_free_path_1e-16_ohm_m2": 73.4, "lowest_plasma_frequency_eV": 0.79, "highest_plasma_frequency_eV": 1.02, "resistivity_times_mean_free_path_along_best_axis_1e-16_ohm_m2": 47.0, "resistivity_times_mean_free_path_along_worst_axis_1e-16_ohm_m2": 102, "spin_polarisation_of_current_percent": 48}, "ground_state": {"method": "r²SCAN", "program": "dft", "energy_above_hull_meV_per_atom": 0, "magnetic_order": "ferromagnetic"}, "notes_on_the_results": {"notes": ["The plasma frequency is 0.79 eV in the ab plane and 1.02 along c, with a root mean square of 0.88.", "The resistivity times λ is 102 × 10⁻¹⁶ Ω m² in the ab plane and 47.0 along c, with a harmonic mean of 73.4.", "The mean plasma frequency is 0.75 eV for the majority spin and 0.45 eV for the minority spin, which add in squares. In these sums the two spins have 0.24 and 0.13 states per eV and atom, with root-mean-square velocities of 1.03 and 0.83 × 10⁵ m/s. With one relaxation time, the current's spin polarisation is 48%, in favour of the majority spin."]}, "run_times": {"this_property": ["r²SCAN single point with band energies, 5 runs (21 atoms, 504 k-points, spin-polarised): from 53 s (bands at 42 k-points) to 3.1 min (bands at 320 k-points) on 16 vCPUs (AMD EPYC), summing to 10 min.", "BoltzTraP2, band interpolation and Boltzmann transport, 3 runs (21 atoms, 16 bands): from 4 s (42 irreducible k-points) to 4 s (280 irreducible k-points) on 4 vCPUs (AMD EPYC), summing to 12 s.", "Together these used 2.7 vCPU-hours."]}}